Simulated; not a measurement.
{"material": "amorphous In₂O₃ on GaN", "family": "amorphous insulators on GaN and silicon carbide", "design": {"channel": "GaN", "host": "In", "guest": null, "share": 0.3, "nitrogen": 0}, "what": "one periodic stack of amorphous In₂O₃ and GaN(0001), with two interfaces", "formula": "Ga120In50H18N120O84", "method": "Quenched from the melt with the learned potential PET-MAD, and partly relaxed in r²SCAN with the channel's inner planes held. The barriers use this stack's line-up, HSE06 edges for the channel, and dielectric-dependent PBE0 edges for the vibrating glass. The channel is two mirrored halves, whose backs are capped with hydrogen and face each other across a gap.", "check_against_measurements": {"summary": "Barriers for holes were compared with 18 photoemission values from three groups, mostly of simple oxides on GaN. A change of insulator within one group's values was 0.63 eV off, against 1.03 eV for predicting no change, but among the metal oxides alone it was hardly better than predicting no change. Barriers for electrons failed the same check (1.6 eV off, no better than no change), and oxynitrides, the interface's own dipole and the other properties are unchecked.", "properties": {"barrier for holes": {"bar": "missed, with an error in a change of 0.63 eV, where 0.5 was allowed and predicting no change gives 1.03", "least_change_taken_as_resolved": "0.65 eV"}}, "failed": {"barrier for electrons": "an error in a change of 1.63 eV, against a bar of 0.50 and 1.60 for predicting no change"}}, "known_limit": "Against 12 measured cases on GaN and SiC, ten of this method's conduction edges were within about 0.8 eV, as often high as low. MgO's was about 3 eV too low, and that of an oxide of Al and Ti 1.5 eV too high. So a change in the barrier for electrons between insulators was no better than predicting none.", "caveats": ["By our own rule, a cell is partly crystallised if its cations' strongest Bragg peak is over half a perfect crystal's. Glassy ones have 0.15 to 0.4 of it, and some lie between.", "The hybrid's gaps of these glasses can miss those of real films by about 2 eV either way. Silica's is 9.9 eV against a measured 8.9 (Afanas'ev and Stesmans, 2000), and MgO's barriers on GaN are 2.3 eV for holes and 0.1 for electrons, against a measured 1.2 and 2.8 (Supardan and colleagues, 2019)."], "quench_ps": 13.8, "partly_crystallised": false, "strongest_bragg_peak_of_the_cations": 0.287, "barriers_ev": {"electrons": -1.545, "holes": 0.743}, "r2scan_gap_at_one_k_point_ev": 1.516, "largest_force_left_ev_angstrom": 0.071, "structure_from_learned_potential": {"lattice_angstrom": [[9.567, 5.524, 0.0], [-9.567, 5.524, 0.0], [0.0, 0.0, 47.332]], "sites_fractional": [["Ga", 0.9994, 0.5007, 0.592], ["Ga", 0.1638, 0.8307, 0.5936], ["Ga", 0.9988, 0.9977, 0.592], ["Ga", 0.1659, 0.3315, 0.5927], ["Ga", 0.3317, 0.6646, 0.5931], ["Ga", 0.3347, 0.1653, 0.5925], ["Ga", 0.4988, 0.4981, 0.5939], ["Ga", 0.6656, 0.8309, 0.593], ["Ga", 0.4989, 0.9991, 0.592], ["Ga", 0.6649, 0.3316, 0.5936], ["Ga", 0.8316, 0.6649, 0.593], ["Ga", 0.8297, 0.1638, 0.5906], ["N", 0.1665, 0.6658, 0.579], ["N", 0.3308, 0.9966, 0.5793], ["N", 0.1669, 0.1652, 0.5793], ["N", 0.3323, 0.498, 0.5797], ["N", 0.4999, 0.8322, 0.5793], ["N", 0.4993, 0.333, 0.5792], ["N", 0.6654, 0.6649, 0.5794], ["N", 0.8315, 0.997, 0.5788], ["N", 0.6635, 0.166, 0.5785], ["N", 0.8311, 0.4984, 0.5794], ["N", 0.9982, 0.8302, 0.5791], ["N", 0.9992, 0.3325, 0.5791], ["Ga", 0.167, 0.6669, 0.5381], ["Ga", 0.3327, 0.9993, 0.5381], ["Ga", 0.167, 0.1666, 0.5381], ["Ga", 0.3336, 0.4999, 0.5384], ["Ga", 0.5001, 0.8331, 0.5382], ["Ga", 0.5001, 0.3336, 0.5383], ["Ga", 0.6665, 0.6663, 0.5383], ["Ga", 0.8329, 0.999, 0.5378], ["Ga", 0.6658, 0.1669, 0.5377], ["Ga", 0.8327, 0.4997, 0.5382], ["Ga", 0.9999, 0.8326, 0.5381], ["Ga", 0.0004, 0.3337, 0.5379], ["N", 0.0, 0.5, 0.5244], ["N", 0.1667, 0.8333, 0.5244], ["N", 0.0, 0.0, 0.5244], ["N", 0.1667, 0.3333, 0.5244], ["N", 0.3333, 0.6667, 0.5244], ["N", 0.3333, 0.1667, 0.5244], ["N", 0.5, 0.5, 0.5244], ["N", 0.6667, 0.8333, 0.5244], ["N", 0.5, 0.0, 0.5244], ["N", 0.6667, 0.3333, 0.5244], ["N", 0.8333, 0.6667, 0.5244], ["N", 0.8333, 0.1667, 0.5244], ["Ga", 0.0, 0.5, 0.483], ["Ga", 0.1667, 0.8333, 0.483], ["Ga", 0.0, 0.0, 0.483], ["Ga", 0.1667, 0.3333, 0.483], ["Ga", 0.3333, 0.6667, 0.483], ["Ga", 0.3333, 0.1667, 0.483], ["Ga", 0.5, 0.5, 0.483], ["Ga", 0.6667, 0.8333, 0.483], ["Ga", 0.5, 0.0, 0.483], ["Ga", 0.6667, 0.3333, 0.483], ["Ga", 0.8333, 0.6667, 0.483], ["Ga", 0.8333, 0.1667, 0.483], ["N", 0.1667, 0.6667, 0.4695], ["N", 0.3333, 1.0, 0.4695], ["N", 0.1667, 0.1667, 0.4695], ["N", 0.3333, 0.5, 0.4695], ["N", 0.5, 0.8333, 0.4695], ["N", 0.5, 0.3333, 0.4695], ["N", 0.6667, 0.6667, 0.4695], ["N", 0.8333, 1.0, 0.4695], ["N", 0.6667, 0.1667, 0.4695], ["N", 0.8333, 0.5, 0.4695], ["N", 0.0, 0.8333, 0.4695], ["N", 1.0, 0.3333, 0.4695], ["Ga", 0.1667, 0.6667, 0.4282], ["Ga", 0.3333, 1.0, 0.4282], ["Ga", 0.1667, 0.1667, 0.4282], ["Ga", 0.3333, 0.5, 0.4282], ["Ga", 0.5, 0.8333, 0.4282], ["Ga", 0.5, 0.3333, 0.4282], ["Ga", 0.6667, 0.6667, 0.4282], ["Ga", 0.8333, 1.0, 0.4282], ["Ga", 0.6667, 0.1667, 0.4282], ["Ga", 0.8333, 0.5, 0.4282], ["Ga", 0.0, 0.8333, 0.4282], ["Ga", 1.0, 0.3333, 0.4282], ["N", 0.0, 0.5, 0.4146], ["N", 0.1667, 0.8333, 0.4146], ["N", 0.0, 0.0, 0.4146], ["N", 0.1667, 0.3333, 0.4146], ["N", 0.3333, 0.6667, 0.4146], ["N", 0.3333, 0.1667, 0.4146], ["N", 0.5, 0.5, 0.4146], ["N", 0.6667, 0.8333, 0.4146], ["N", 0.5, 0.0, 0.4146], ["N", 0.6667, 0.3333, 0.4146], ["N", 0.8333, 0.6667, 0.4146], ["N", 0.8333, 0.1667, 0.4146], ["Ga", 0.0, 0.5, 0.3733], ["Ga", 0.1667, 0.8333, 0.3733], ["Ga", 0.0, 0.0, 0.3733], ["Ga", 0.1667, 0.3333, 0.3733], ["Ga", 0.3333, 0.6667, 0.3733], ["Ga", 0.3333, 0.1667, 0.3733], ["Ga", 0.5, 0.5, 0.3733], ["Ga", 0.6667, 0.8333, 0.3733], ["Ga", 0.5, 0.0, 0.3733], ["Ga", 0.6667, 0.3333, 0.3733], ["Ga", 0.8333, 0.6667, 0.3733], ["Ga", 0.8333, 0.1667, 0.3733], ["N", 0.1667, 0.6667, 0.3598], ["N", 0.3333, 1.0, 0.3598], ["N", 0.1667, 0.1667, 0.3598], ["N", 0.3333, 0.5, 0.3598], ["N", 0.5, 0.8333, 0.3598], ["N", 0.5, 0.3333, 0.3598], ["N", 0.6667, 0.6667, 0.3598], ["N", 0.8333, 1.0, 0.3598], ["N", 0.6667, 0.1667, 0.3598], ["N", 0.8333, 0.5, 0.3598], ["N", 0.0, 0.8333, 0.3598], ["N", 1.0, 0.3333, 0.3598], ["H", 0.3333, 1.0, 0.3382], ["H", 0.1667, 0.1667, 0.3382], ["H", 0.3333, 0.5, 0.3382], ["H", 0.5, 0.8333, 0.3382], ["H", 0.6667, 0.6667, 0.3382], ["H", 0.6667, 0.1667, 0.3382], ["H", 0.8333, 0.5, 0.3382], ["H", 0.0, 0.8333, 0.3382], ["H", 1.0, 0.3333, 0.3382], ["Ga", 0.9979, 0.497, 0.0003], ["Ga", 0.1671, 0.8314, 0.0021], ["Ga", 0.9991, 0.9969, 0.0004], ["Ga", 0.165, 0.3298, 0.9994], ["Ga", 0.3312, 0.6648, 0.9995], ["Ga", 0.3331, 0.1651, 0.9979], ["Ga", 0.4941, 0.4937, 0.0012], ["Ga", 0.6644, 0.8308, 0.0011], ["Ga", 0.4987, 0.9981, 0.9993], ["Ga", 0.6642, 0.3303, 0.999], ["Ga", 0.8319, 0.6628, 0.001], ["Ga", 0.8317, 0.1612, 0.0008], ["N", 0.164, 0.6629, 0.0142], ["N", 0.3347, 0.0009, 0.0134], ["N", 0.1669, 0.1643, 0.013], ["N", 0.329, 0.4974, 0.0136], ["N", 0.4975, 0.8318, 0.0135], ["N", 0.4989, 0.3294, 0.0136], ["N", 0.6636, 0.6625, 0.0137], ["N", 0.8324, 0.996, 0.0141], ["N", 0.6655, 0.1638, 0.0132], ["N", 0.8304, 0.4957, 0.0135], ["N", 0.9982, 0.8305, 0.0141], ["N", 0.9985, 0.3291, 0.0135], ["Ga", 0.1664, 0.6658, 0.055], ["Ga", 0.3343, 0.0012, 0.0545], ["Ga", 0.1675, 0.1667, 0.0543], ["Ga", 0.3325, 0.4998, 0.0547], ["Ga", 0.4993, 0.8333, 0.0546], ["Ga", 0.4999, 0.3323, 0.0545], ["Ga", 0.6662, 0.666, 0.0549], ["Ga", 0.8335, 0.9997, 0.055], ["Ga", 0.6664, 0.1663, 0.0544], ["Ga", 0.8328, 0.499, 0.0546], ["Ga", 0.9998, 0.8332, 0.055], ["Ga", 0.0002, 0.3328, 0.0546], ["N", 0.0, 0.5, 0.0684], ["N", 0.1667, 0.8333, 0.0684], ["N", 0.0, 0.0, 0.0684], ["N", 0.1667, 0.3333, 0.0684], ["N", 0.3333, 0.6667, 0.0684], ["N", 0.3333, 0.1667, 0.0684], ["N", 0.5, 0.5, 0.0684], ["N", 0.6667, 0.8333, 0.0684], ["N", 0.5, 0.0, 0.0684], ["N", 0.6667, 0.3333, 0.0684], ["N", 0.8333, 0.6667, 0.0684], ["N", 0.8333, 0.1667, 0.0684], ["Ga", 0.0, 0.5, 0.1097], ["Ga", 0.1667, 0.8333, 0.1097], ["Ga", 0.0, 0.0, 0.1097], ["Ga", 0.1667, 0.3333, 0.1097], ["Ga", 0.3333, 0.6667, 0.1097], ["Ga", 0.3333, 0.1667, 0.1097], ["Ga", 0.5, 0.5, 0.1097], ["Ga", 0.6667, 0.8333, 0.1097], ["Ga", 0.5, 0.0, 0.1097], ["Ga", 0.6667, 0.3333, 0.1097], ["Ga", 0.8333, 0.6667, 0.1097], ["Ga", 0.8333, 0.1667, 0.1097], ["N", 0.1667, 0.6667, 0.1233], ["N", 0.3333, 1.0, 0.1233], ["N", 0.1667, 0.1667, 0.1233], ["N", 0.3333, 0.5, 0.1233], ["N", 0.5, 0.8333, 0.1233], ["N", 0.5, 0.3333, 0.1233], ["N", 0.6667, 0.6667, 0.1233], ["N", 0.8333, 1.0, 0.1233], ["N", 0.6667, 0.1667, 0.1233], ["N", 0.8333, 0.5, 0.1233], ["N", 0.0, 0.8333, 0.1233], ["N", 1.0, 0.3333, 0.1233], ["Ga", 0.1667, 0.6667, 0.1646], ["Ga", 0.3333, 1.0, 0.1646], ["Ga", 0.1667, 0.1667, 0.1646], ["Ga", 0.3333, 0.5, 0.1646], ["Ga", 0.5, 0.8333, 0.1646], ["Ga", 0.5, 0.3333, 0.1646], ["Ga", 0.6667, 0.6667, 0.1646], ["Ga", 0.8333, 1.0, 0.1646], ["Ga", 0.6667, 0.1667, 0.1646], ["Ga", 0.8333, 0.5, 0.1646], ["Ga", 0.0, 0.8333, 0.1646], ["Ga", 1.0, 0.3333, 0.1646], ["N", 0.0, 0.5, 0.1781], ["N", 0.1667, 0.8333, 0.1781], ["N", 0.0, 0.0, 0.1781], ["N", 0.1667, 0.3333, 0.1781], ["N", 0.3333, 0.6667, 0.1781], ["N", 0.3333, 0.1667, 0.1781], ["N", 0.5, 0.5, 0.1781], ["N", 0.6667, 0.8333, 0.1781], ["N", 0.5, 0.0, 0.1781], ["N", 0.6667, 0.3333, 0.1781], ["N", 0.8333, 0.6667, 0.1781], ["N", 0.8333, 0.1667, 0.1781], ["Ga", 0.0, 0.5, 0.2195], ["Ga", 0.1667, 0.8333, 0.2195], ["Ga", 0.0, 0.0, 0.2195], ["Ga", 0.1667, 0.3333, 0.2195], ["Ga", 0.3333, 0.6667, 0.2195], ["Ga", 0.3333, 0.1667, 0.2195], ["Ga", 0.5, 0.5, 0.2195], ["Ga", 0.6667, 0.8333, 0.2195], ["Ga", 0.5, 0.0, 0.2195], ["Ga", 0.6667, 0.3333, 0.2195], ["Ga", 0.8333, 0.6667, 0.2195], ["Ga", 0.8333, 0.1667, 0.2195], ["N", 0.1667, 0.6667, 0.233], ["N", 0.3333, 1.0, 0.233], ["N", 0.1667, 0.1667, 0.233], ["N", 0.3333, 0.5, 0.233], ["N", 0.5, 0.8333, 0.233], ["N", 0.5, 0.3333, 0.233], ["N", 0.6667, 0.6667, 0.233], ["N", 0.8333, 1.0, 0.233], ["N", 0.6667, 0.1667, 0.233], ["N", 0.8333, 0.5, 0.233], ["N", 0.0, 0.8333, 0.233], ["N", 1.0, 0.3333, 0.233], ["H", 0.3333, 1.0, 0.2546], ["H", 0.1667, 0.1667, 0.2546], ["H", 0.3333, 0.5, 0.2546], ["H", 0.5, 0.8333, 0.2546], ["H", 0.6667, 0.6667, 0.2546], ["H", 0.6667, 0.1667, 0.2546], ["H", 0.8333, 0.5, 0.2546], ["H", 0.0, 0.8333, 0.2546], ["H", 1.0, 0.3333, 0.2546], ["O", 0.8007, 0.4542, 0.871], ["O", 0.8344, 0.9993, 0.6781], ["O", 0.6807, 0.5171, 0.7353], ["O", 0.4942, 0.0156, 0.7934], ["In", 0.2014, 0.6113, 0.8248], ["In", 0.7757, 0.1263, 0.8773], ["In", 0.4996, 0.1755, 0.9324], ["O", 0.7873, 0.6815, 0.849], ["In", 0.1771, 0.8483, 0.7113], ["In", 0.7162, 0.343, 0.7123], ["In", 0.7158, 0.8818, 0.7633], ["O", 0.1611, 0.1529, 0.6935], ["In", 0.5118, 0.543, 0.7185], ["In", 0.3643, 0.6746, 0.7658], ["In", 0.1702, 0.1557, 0.6511], ["O", 0.004, 0.4408, 0.8024], ["O", 0.5511, 0.2049, 0.741], ["In", 0.4173, 0.945, 0.8751], ["O", 0.0095, 0.9636, 0.8522], ["O", 0.3513, 0.994, 0.6862], ["In", 0.6274, 0.5005, 0.877], ["O", 0.6694, 0.8306, 0.6326], ["O", 0.5025, 0.8436, 0.6785], ["In", 0.9941, 0.6504, 0.6573], ["In", 0.0021, 0.6297, 0.8837], ["In", 0.2989, 0.9385, 0.7744], ["In", 0.3254, 0.3416, 0.8136], ["O", 0.2257, 0.7231, 0.7879], ["O", 0.55, 0.7686, 0.7955], ["O", 0.4967, 0.9953, 0.9595], ["In", 0.9222, 0.0629, 0.8247], ["O", 0.6779, 0.3038, 0.8029], ["O", 0.3472, 0.8478, 0.7383], ["In", 0.6758, 0.0085, 0.6559], ["O", 0.9973, 0.9906, 0.9613], ["O", 0.9882, 0.81, 0.6841], ["In", 0.6496, 0.9662, 0.9355], ["O", 0.9773, 0.7976, 0.9001], ["O", 0.8229, 0.5106, 0.6843], ["O", 0.2686, 0.2768, 0.8548], ["In", 0.5213, 0.9779, 0.7137], ["In", 0.9955, 0.1444, 0.9359], ["O", 0.127, 0.9262, 0.7939], ["O", 0.2205, 0.0189, 0.7402], ["In", 0.9958, 0.5648, 0.7666], ["In", 0.4969, 0.1648, 0.6571], ["O", 0.1037, 0.1883, 0.8004], ["In", 0.3402, 0.3352, 0.9331], ["O", 0.8718, 0.6055, 0.7953], ["O", 0.7325, 0.9351, 0.8527], ["O", 0.9921, 0.3209, 0.9136], ["O", 0.1496, 0.3149, 0.6319], ["O", 0.6665, 0.6608, 0.683], ["In", 0.656, 0.4892, 0.657], ["O", 0.8237, 0.0024, 0.9086], ["O", 0.5431, 0.4731, 0.8038], ["O", 0.1711, 0.8415, 0.9636], ["O", 0.0494, 0.6662, 0.8418], ["O", 0.0038, 0.3213, 0.6915], ["In", 0.4881, 0.6576, 0.6573], ["In", 0.9578, 0.1161, 0.7095], ["In", 0.3142, 0.8291, 0.9367], ["O", 0.6573, 0.8223, 0.9622], ["In", 0.3465, 0.1995, 0.7164], ["O", 0.8478, 0.3641, 0.7476], ["O", 0.1479, 0.6619, 0.9136], ["O", 0.9914, 0.4819, 0.9616], ["O", 0.0179, 0.707, 0.7369], ["O", 0.3473, 0.1808, 0.9592], ["O", 0.9954, 0.497, 0.6311], ["O", 0.474, 0.8343, 0.9067], ["O", 0.6962, 0.0327, 0.7389], ["In", 0.2034, 0.0808, 0.8734], ["O", 0.6635, 0.6761, 0.9024], ["O", 0.8183, 0.1631, 0.6292], ["In", 0.1628, 0.5024, 0.9369], ["O", 0.6502, 0.1512, 0.685], ["O", 0.3356, 0.0011, 0.9094], ["O", 0.3393, 0.6704, 0.6317], ["O", 0.7703, 0.0662, 0.7963], ["O", 0.8402, 0.8631, 0.7998], ["In", 0.1398, 0.3335, 0.8774], ["In", 0.5561, 0.3675, 0.7691], ["In", 0.8471, 0.8406, 0.6568], ["O", 0.8267, 0.1435, 0.9614], ["In", 0.0902, 0.3447, 0.7762], ["O", 0.5152, 0.3201, 0.6872], ["O", 0.358, 0.5234, 0.6897], ["O", 0.0302, 0.1811, 0.7483], ["In", 0.6425, 0.6719, 0.8186], ["O", 0.1965, 0.5323, 0.8642], ["O", 0.3359, 0.1599, 0.6316], ["In", 0.4896, 0.159, 0.823], ["O", 0.3183, 0.6687, 0.9611], ["O", 0.3903, 0.3652, 0.7432], ["O", 0.3223, 0.0269, 0.8494], ["In", 0.3269, 0.8276, 0.6546], ["O", 0.1579, 0.1772, 0.9072], ["O", 0.3069, 0.4809, 0.9099], ["In", 0.0086, 0.8284, 0.9421], ["O", 0.1575, 0.8138, 0.6323], ["In", 0.6511, 0.6488, 0.9442], ["In", 0.5841, 0.9323, 0.8222], ["In", 0.829, 0.8468, 0.8793], ["O", 0.0027, 0.9931, 0.6307], ["O", 0.484, 0.4889, 0.9625], ["O", 0.4018, 0.7883, 0.8473], ["In", 0.4101, 0.6487, 0.8797], ["O", 0.1629, 0.3237, 0.96], ["O", 0.5356, 0.7147, 0.7409], ["O", 0.1673, 0.6784, 0.6843], ["O", 0.2794, 0.4955, 0.7979], ["O", 0.8316, 0.6677, 0.9617], ["In", 0.8447, 0.7005, 0.7178], ["O", 0.5032, 0.5658, 0.8543], ["O", 0.6658, 0.3197, 0.9599], ["In", 0.9803, 0.3239, 0.6492], ["O", 0.831, 0.6637, 0.6327], ["O", 0.9535, 0.2235, 0.8541], ["O", 0.6739, 0.1545, 0.9131], ["In", 0.8474, 0.4605, 0.8261], ["O", 0.8817, 0.8956, 0.7374], ["O", 0.6532, 0.3291, 0.6322], ["O", 0.4992, 0.0015, 0.6316], ["O", 0.3795, 0.2014, 0.7934], ["O", 0.5998, 0.0938, 0.8526], ["O", 0.165, 0.5183, 0.7466], ["In", 0.7041, 0.1778, 0.7699], ["In", 0.176, 0.5101, 0.7034], ["In", 0.8308, 0.3175, 0.9395], ["O", 0.5057, 0.5072, 0.6327], ["In", 0.0587, 0.0223, 0.7664], ["In", 0.9738, 0.7903, 0.8205], ["O", 0.5055, 0.3421, 0.9072]]}, "structure_after_r2scan": {"lattice_angstrom": [[9.567, 5.524, 0.0], [-9.567, 5.524, 0.0], [0.0, 0.0, 47.332]], "sites_fractional": [["Ga", 0.0024, 0.504, 0.592], ["Ga", 0.1676, 0.8341, 0.5935], ["Ga", 0.0022, 0.0009, 0.5919], ["Ga", 0.1683, 0.3346, 0.5926], ["Ga", 0.3349, 0.6681, 0.5933], ["Ga", 0.3374, 0.1686, 0.5925], ["Ga", 0.5018, 0.5016, 0.594], ["Ga", 0.6689, 0.8346, 0.593], ["Ga", 0.5022, 0.0027, 0.592], ["Ga", 0.668, 0.3355, 0.5932], ["Ga", 0.835, 0.6688, 0.5928], ["Ga", 0.8333, 0.1677, 0.5906], ["N", 0.1697, 0.6689, 0.579], ["N", 0.3341, 0.0003, 0.5793], ["N", 0.1698, 0.1684, 0.5793], ["N", 0.3352, 0.5014, 0.5799], ["N", 0.5029, 0.8356, 0.5794], ["N", 0.5018, 0.3364, 0.5793], ["N", 0.6685, 0.6684, 0.5795], ["N", 0.8347, 0.0005, 0.5789], ["N", 0.6667, 0.1694, 0.5786], ["N", 0.8343, 0.5022, 0.5794], ["N", 0.0017, 0.8335, 0.5791], ["N", 0.0021, 0.3361, 0.5791], ["Ga", 0.1674, 0.6673, 0.5381], ["Ga", 0.3331, 0.9998, 0.5381], ["Ga", 0.1674, 0.1671, 0.538], ["Ga", 0.334, 0.5004, 0.5384], ["Ga", 0.5005, 0.8336, 0.5382], ["Ga", 0.5003, 0.3341, 0.5383], ["Ga", 0.6668, 0.6667, 0.5383], ["Ga", 0.8332, 0.9994, 0.5378], ["Ga", 0.6662, 0.1673, 0.5377], ["Ga", 0.8331, 0.5002, 0.5381], ["Ga", 0.0003, 0.8329, 0.5381], ["Ga", 0.0007, 0.3341, 0.5378], ["N", 0.0, 0.5, 0.5244], ["N", 0.1667, 0.8333, 0.5244], ["N", 0.0, 0.0, 0.5244], ["N", 0.1667, 0.3333, 0.5244], ["N", 0.3333, 0.6667, 0.5244], ["N", 0.3333, 0.1667, 0.5244], ["N", 0.5, 0.5, 0.5244], ["N", 0.6667, 0.8333, 0.5244], ["N", 0.5, 0.0, 0.5244], ["N", 0.6667, 0.3333, 0.5244], ["N", 0.8333, 0.6667, 0.5244], ["N", 0.8333, 0.1667, 0.5244], ["Ga", 0.0, 0.5, 0.483], ["Ga", 0.1667, 0.8333, 0.483], ["Ga", 0.0, 0.0, 0.483], ["Ga", 0.1667, 0.3333, 0.483], ["Ga", 0.3333, 0.6667, 0.483], ["Ga", 0.3333, 0.1667, 0.483], ["Ga", 0.5, 0.5, 0.483], ["Ga", 0.6667, 0.8333, 0.483], ["Ga", 0.5, 0.0, 0.483], ["Ga", 0.6667, 0.3333, 0.483], ["Ga", 0.8333, 0.6667, 0.483], ["Ga", 0.8333, 0.1667, 0.483], ["N", 0.1667, 0.6667, 0.4695], ["N", 0.3333, 1.0, 0.4695], ["N", 0.1667, 0.1667, 0.4695], ["N", 0.3333, 0.5, 0.4695], ["N", 0.5, 0.8333, 0.4695], ["N", 0.5, 0.3333, 0.4695], ["N", 0.6667, 0.6667, 0.4695], ["N", 0.8333, 1.0, 0.4695], ["N", 0.6667, 0.1667, 0.4695], ["N", 0.8333, 0.5, 0.4695], ["N", 0.0, 0.8333, 0.4695], ["N", 1.0, 0.3333, 0.4695], ["Ga", 0.1667, 0.6667, 0.4282], ["Ga", 0.3333, 1.0, 0.4282], ["Ga", 0.1667, 0.1667, 0.4282], ["Ga", 0.3333, 0.5, 0.4282], ["Ga", 0.5, 0.8333, 0.4282], ["Ga", 0.5, 0.3333, 0.4282], ["Ga", 0.6667, 0.6667, 0.4282], ["Ga", 0.8333, 1.0, 0.4282], ["Ga", 0.6667, 0.1667, 0.4282], ["Ga", 0.8333, 0.5, 0.4282], ["Ga", 0.0, 0.8333, 0.4282], ["Ga", 1.0, 0.3333, 0.4282], ["N", 0.0, 0.5, 0.4146], ["N", 0.1667, 0.8333, 0.4146], ["N", 0.0, 0.0, 0.4146], ["N", 0.1667, 0.3333, 0.4146], ["N", 0.3333, 0.6667, 0.4146], ["N", 0.3333, 0.1667, 0.4146], ["N", 0.5, 0.5, 0.4146], ["N", 0.6667, 0.8333, 0.4146], ["N", 0.5, 0.0, 0.4146], ["N", 0.6667, 0.3333, 0.4146], ["N", 0.8333, 0.6667, 0.4146], ["N", 0.8333, 0.1667, 0.4146], ["Ga", 0.0, 0.5, 0.3733], ["Ga", 0.1667, 0.8333, 0.3733], ["Ga", 0.0, 0.0, 0.3733], ["Ga", 0.1667, 0.3333, 0.3733], ["Ga", 0.3333, 0.6667, 0.3733], ["Ga", 0.3333, 0.1667, 0.3733], ["Ga", 0.5, 0.5, 0.3733], ["Ga", 0.6667, 0.8333, 0.3733], ["Ga", 0.5, 0.0, 0.3733], ["Ga", 0.6667, 0.3333, 0.3733], ["Ga", 0.8333, 0.6667, 0.3733], ["Ga", 0.8333, 0.1667, 0.3733], ["N", 0.1667, 0.6667, 0.3598], ["N", 0.3333, 1.0, 0.3598], ["N", 0.1667, 0.1667, 0.3598], ["N", 0.3333, 0.5, 0.3598], ["N", 0.5, 0.8333, 0.3598], ["N", 0.5, 0.3333, 0.3598], ["N", 0.6667, 0.6667, 0.3598], ["N", 0.8333, 1.0, 0.3598], ["N", 0.6667, 0.1667, 0.3598], ["N", 0.8333, 0.5, 0.3598], ["N", 0.0, 0.8333, 0.3598], ["N", 1.0, 0.3333, 0.3598], ["H", 0.3333, 1.0, 0.3382], ["H", 0.1667, 0.1667, 0.3382], ["H", 0.3333, 0.5, 0.3382], ["H", 0.5, 0.8333, 0.3382], ["H", 0.6667, 0.6667, 0.3382], ["H", 0.6667, 0.1667, 0.3382], ["H", 0.8333, 0.5, 0.3382], ["H", 0.0, 0.8333, 0.3382], ["H", 1.0, 0.3333, 0.3382], ["Ga", 0.9985, 0.499, 0.0005], ["Ga", 0.1675, 0.8333, 0.0022], ["Ga", 0.9993, 0.9988, 0.0005], ["Ga", 0.1655, 0.3318, 0.9997], ["Ga", 0.3317, 0.6669, 0.9995], ["Ga", 0.3336, 0.1672, 0.998], ["Ga", 0.4951, 0.496, 0.0011], ["Ga", 0.6647, 0.8325, 0.0011], ["Ga", 0.4991, 0.0002, 0.9995], ["Ga", 0.6645, 0.3323, 0.9993], ["Ga", 0.8313, 0.6641, 0.0008], ["Ga", 0.8322, 0.1631, 0.001], ["N", 0.1648, 0.6648, 0.0142], ["N", 0.3351, 0.0028, 0.0134], ["N", 0.1674, 0.1661, 0.013], ["N", 0.3299, 0.4994, 0.0135], ["N", 0.4981, 0.8337, 0.0135], ["N", 0.4992, 0.3315, 0.0136], ["N", 0.664, 0.6646, 0.0136], ["N", 0.8326, 0.9977, 0.0141], ["N", 0.666, 0.1657, 0.0132], ["N", 0.831, 0.4978, 0.0135], ["N", 0.9982, 0.8318, 0.0138], ["N", 0.9989, 0.3309, 0.0136], ["Ga", 0.1665, 0.6661, 0.055], ["Ga", 0.3344, 0.0015, 0.0546], ["Ga", 0.1675, 0.167, 0.0544], ["Ga", 0.3325, 0.5, 0.0547], ["Ga", 0.4993, 0.8335, 0.0547], ["Ga", 0.4999, 0.3326, 0.0546], ["Ga", 0.6663, 0.6663, 0.0549], ["Ga", 0.8334, 0.9998, 0.0551], ["Ga", 0.6663, 0.1665, 0.0546], ["Ga", 0.8328, 0.4994, 0.0547], ["Ga", 0.9996, 0.8332, 0.055], ["Ga", 0.0002, 0.3331, 0.0548], ["N", 0.0, 0.5, 0.0684], ["N", 0.1667, 0.8333, 0.0684], ["N", 0.0, 0.0, 0.0684], ["N", 0.1667, 0.3333, 0.0684], ["N", 0.3333, 0.6667, 0.0684], ["N", 0.3333, 0.1667, 0.0684], ["N", 0.5, 0.5, 0.0684], ["N", 0.6667, 0.8333, 0.0684], ["N", 0.5, 0.0, 0.0684], ["N", 0.6667, 0.3333, 0.0684], ["N", 0.8333, 0.6667, 0.0684], ["N", 0.8333, 0.1667, 0.0684], ["Ga", 0.0, 0.5, 0.1097], ["Ga", 0.1667, 0.8333, 0.1097], ["Ga", 0.0, 0.0, 0.1097], ["Ga", 0.1667, 0.3333, 0.1097], ["Ga", 0.3333, 0.6667, 0.1097], ["Ga", 0.3333, 0.1667, 0.1097], ["Ga", 0.5, 0.5, 0.1097], ["Ga", 0.6667, 0.8333, 0.1097], ["Ga", 0.5, 0.0, 0.1097], ["Ga", 0.6667, 0.3333, 0.1097], ["Ga", 0.8333, 0.6667, 0.1097], ["Ga", 0.8333, 0.1667, 0.1097], ["N", 0.1667, 0.6667, 0.1233], ["N", 0.3333, 1.0, 0.1233], ["N", 0.1667, 0.1667, 0.1233], ["N", 0.3333, 0.5, 0.1233], ["N", 0.5, 0.8333, 0.1233], ["N", 0.5, 0.3333, 0.1233], ["N", 0.6667, 0.6667, 0.1233], ["N", 0.8333, 1.0, 0.1233], ["N", 0.6667, 0.1667, 0.1233], ["N", 0.8333, 0.5, 0.1233], ["N", 0.0, 0.8333, 0.1233], ["N", 1.0, 0.3333, 0.1233], ["Ga", 0.1667, 0.6667, 0.1646], ["Ga", 0.3333, 1.0, 0.1646], ["Ga", 0.1667, 0.1667, 0.1646], ["Ga", 0.3333, 0.5, 0.1646], ["Ga", 0.5, 0.8333, 0.1646], ["Ga", 0.5, 0.3333, 0.1646], ["Ga", 0.6667, 0.6667, 0.1646], ["Ga", 0.8333, 1.0, 0.1646], ["Ga", 0.6667, 0.1667, 0.1646], ["Ga", 0.8333, 0.5, 0.1646], ["Ga", 0.0, 0.8333, 0.1646], ["Ga", 1.0, 0.3333, 0.1646], ["N", 0.0, 0.5, 0.1781], ["N", 0.1667, 0.8333, 0.1781], ["N", 0.0, 0.0, 0.1781], ["N", 0.1667, 0.3333, 0.1781], ["N", 0.3333, 0.6667, 0.1781], ["N", 0.3333, 0.1667, 0.1781], ["N", 0.5, 0.5, 0.1781], ["N", 0.6667, 0.8333, 0.1781], ["N", 0.5, 0.0, 0.1781], ["N", 0.6667, 0.3333, 0.1781], ["N", 0.8333, 0.6667, 0.1781], ["N", 0.8333, 0.1667, 0.1781], ["Ga", 0.0, 0.5, 0.2195], ["Ga", 0.1667, 0.8333, 0.2195], ["Ga", 0.0, 0.0, 0.2195], ["Ga", 0.1667, 0.3333, 0.2195], ["Ga", 0.3333, 0.6667, 0.2195], ["Ga", 0.3333, 0.1667, 0.2195], ["Ga", 0.5, 0.5, 0.2195], ["Ga", 0.6667, 0.8333, 0.2195], ["Ga", 0.5, 0.0, 0.2195], ["Ga", 0.6667, 0.3333, 0.2195], ["Ga", 0.8333, 0.6667, 0.2195], ["Ga", 0.8333, 0.1667, 0.2195], ["N", 0.1667, 0.6667, 0.233], ["N", 0.3333, 1.0, 0.233], ["N", 0.1667, 0.1667, 0.233], ["N", 0.3333, 0.5, 0.233], ["N", 0.5, 0.8333, 0.233], ["N", 0.5, 0.3333, 0.233], ["N", 0.6667, 0.6667, 0.233], ["N", 0.8333, 1.0, 0.233], ["N", 0.6667, 0.1667, 0.233], ["N", 0.8333, 0.5, 0.233], ["N", 0.0, 0.8333, 0.233], ["N", 1.0, 0.3333, 0.233], ["H", 0.3333, 1.0, 0.2546], ["H", 0.1667, 0.1667, 0.2546], ["H", 0.3333, 0.5, 0.2546], ["H", 0.5, 0.8333, 0.2546], ["H", 0.6667, 0.6667, 0.2546], ["H", 0.6667, 0.1667, 0.2546], ["H", 0.8333, 0.5, 0.2546], ["H", 0.0, 0.8333, 0.2546], ["H", 1.0, 0.3333, 0.2546], ["O", 0.8024, 0.4613, 0.8706], ["O", 0.846, 0.0125, 0.6781], ["O", 0.6935, 0.5289, 0.735], ["O", 0.5029, 0.0305, 0.7935], ["In", 0.2117, 0.6263, 0.8256], ["In", 0.7816, 0.1365, 0.8778], ["In", 0.5011, 0.1806, 0.9327], ["O", 0.7923, 0.6908, 0.8496], ["In", 0.1878, 0.8595, 0.7115], ["In", 0.7283, 0.356, 0.7123], ["In", 0.7276, 0.896, 0.7635], ["O", 0.167, 0.1623, 0.6937], ["In", 0.524, 0.5542, 0.7183], ["In", 0.3764, 0.6864, 0.7661], ["In", 0.1747, 0.1624, 0.6512], ["O", 0.0139, 0.4533, 0.803], ["O", 0.5642, 0.2156, 0.7412], ["In", 0.4225, 0.9525, 0.8752], ["O", 0.0161, 0.9714, 0.853], ["O", 0.3608, 0.009, 0.6868], ["In", 0.6304, 0.5074, 0.8767], ["O", 0.6769, 0.8397, 0.6328], ["O", 0.5118, 0.856, 0.679], ["In", 0.0037, 0.6605, 0.6574], ["In", 0.0011, 0.6349, 0.8842], ["In", 0.307, 0.9453, 0.7744], ["In", 0.346, 0.3695, 0.816], ["O", 0.2353, 0.7344, 0.7881], ["O", 0.5603, 0.7851, 0.7954], ["O", 0.4976, 0.9998, 0.9595], ["In", 0.9322, 0.0753, 0.8251], ["O", 0.6851, 0.317, 0.8031], ["O", 0.3605, 0.8592, 0.7385], ["In", 0.6845, 0.0183, 0.656], ["O", 0.9977, 0.9946, 0.9613], ["O", 0.9976, 0.8204, 0.6845], ["In", 0.6518, 0.9725, 0.9358], ["O", 0.9637, 0.7915, 0.9013], ["O", 0.8336, 0.5195, 0.6838], ["O", 0.2749, 0.2866, 0.8556], ["In", 0.5341, 0.9937, 0.714], ["In", 0.998, 0.1498, 0.9362], ["O", 0.1398, 0.9406, 0.7946], ["O", 0.2333, 0.0313, 0.7407], ["In", 0.0084, 0.5775, 0.7669], ["In", 0.5054, 0.1757, 0.6569], ["O", 0.1146, 0.2027, 0.8015], ["In", 0.3418, 0.341, 0.9336], ["O", 0.8851, 0.6206, 0.7955], ["O", 0.74, 0.9453, 0.8524], ["O", 0.9929, 0.3264, 0.9135], ["O", 0.1533, 0.3205, 0.6318], ["O", 0.6767, 0.6726, 0.6831], ["In", 0.6664, 0.5001, 0.6569], ["O", 0.8261, 0.0089, 0.9087], ["O", 0.5561, 0.4991, 0.8006], ["O", 0.1725, 0.8445, 0.9636], ["O", 0.0575, 0.6777, 0.8427], ["O", 0.0122, 0.3323, 0.6921], ["In", 0.4974, 0.6684, 0.6574], ["In", 0.9635, 0.1268, 0.7106], ["In", 0.3163, 0.8343, 0.9367], ["O", 0.6594, 0.8271, 0.962], ["In", 0.354, 0.208, 0.7153], ["O", 0.8601, 0.3777, 0.7479], ["O", 0.148, 0.6676, 0.9137], ["O", 0.9927, 0.4859, 0.9618], ["O", 0.0297, 0.7217, 0.7377], ["O", 0.3476, 0.1844, 0.9592], ["O", 0.003, 0.5056, 0.6311], ["O", 0.477, 0.841, 0.9068], ["O", 0.7122, 0.0483, 0.7387], ["In", 0.2113, 0.0914, 0.8735], ["O", 0.6493, 0.6823, 0.901], ["O", 0.8257, 0.1717, 0.6292], ["In", 0.1642, 0.5078, 0.937], ["O", 0.6607, 0.1638, 0.685], ["O", 0.3368, 0.007, 0.9092], ["O", 0.3474, 0.6798, 0.6319], ["O", 0.7803, 0.0807, 0.7966], ["O", 0.8505, 0.876, 0.8002], ["In", 0.1452, 0.343, 0.8781], ["In", 0.5635, 0.3782, 0.7688], ["In", 0.855, 0.85, 0.6571], ["O", 0.8284, 0.1479, 0.9614], ["In", 0.1027, 0.3584, 0.7773], ["O", 0.5256, 0.3321, 0.687], ["O", 0.369, 0.5369, 0.6902], ["O", 0.0508, 0.201, 0.7483], ["In", 0.6549, 0.6897, 0.8185], ["O", 0.2088, 0.542, 0.8641], ["O", 0.3418, 0.1679, 0.6317], ["In", 0.4963, 0.171, 0.8234], ["O", 0.3199, 0.6732, 0.961], ["O", 0.4012, 0.374, 0.7422], ["O", 0.3296, 0.0366, 0.8496], ["In", 0.3361, 0.8381, 0.6549], ["O", 0.1607, 0.1837, 0.9075], ["O", 0.3102, 0.4876, 0.9103], ["In", 0.0091, 0.8318, 0.9426], ["O", 0.1664, 0.8224, 0.6323], ["In", 0.6509, 0.6545, 0.9433], ["In", 0.5929, 0.9469, 0.8223], ["In", 0.8314, 0.8551, 0.8796], ["O", 0.0091, 0.9989, 0.6306], ["O", 0.4869, 0.4941, 0.9623], ["O", 0.4122, 0.7979, 0.8475], ["In", 0.4222, 0.6555, 0.88], ["O", 0.1639, 0.3284, 0.96], ["O", 0.5495, 0.7252, 0.7414], ["O", 0.1775, 0.6903, 0.6847], ["O", 0.2908, 0.512, 0.7986], ["O", 0.8293, 0.6704, 0.9614], ["In", 0.8569, 0.7167, 0.7188], ["O", 0.5033, 0.564, 0.8522], ["O", 0.6665, 0.3234, 0.9601], ["In", 0.9866, 0.3324, 0.6497], ["O", 0.8397, 0.6732, 0.6327], ["O", 0.9595, 0.2336, 0.8546], ["O", 0.6754, 0.1603, 0.9132], ["In", 0.8558, 0.4727, 0.8259], ["O", 0.8966, 0.9135, 0.7382], ["O", 0.6595, 0.3382, 0.6319], ["O", 0.5065, 0.0105, 0.6317], ["O", 0.3903, 0.2243, 0.7951], ["O", 0.606, 0.1044, 0.853], ["O", 0.177, 0.5312, 0.747], ["In", 0.7155, 0.1924, 0.7701], ["In", 0.1855, 0.5205, 0.7038], ["In", 0.8319, 0.3221, 0.94], ["O", 0.514, 0.5169, 0.6328], ["In", 0.0778, 0.0433, 0.7672], ["In", 0.9845, 0.8037, 0.8209], ["O", 0.5091, 0.3497, 0.9073]]}, "definitions": "The barrier for holes is the channel's valence edge less the insulator's, and that for electrons is the insulator's conduction edge less the channel's. By our own rule, the glass's valence edge passes over one filled level for every 20 anions, which in oxides usually puts it 0.2 to 0.7 eV under the highest, and with nitrogen can put it further. Its conduction edge passes over up to as many empty levels that are spread over fewer than ten atoms.", "run_times": ["r²SCAN and HSE06 on the channel's crystal (4 atoms): 11 s on 16 vCPUs (Intel Xeon).", "melt, quench and vibrations of the glass with PET-MAD, 6 runs (115 atoms): 1,498 to 3,510 s each on 4 vCPUs (AMD EPYC, Intel Xeon).", "r²SCAN relaxation of the glass in the DFT code, 6 runs (115 atoms): 99 to 531 s each on 16 vCPUs (AMD EPYC, Intel Xeon).", "levels of the glass in the DFT code, once with HSE06 and twice with dielectric-dependent PBE0, 6 runs (115 atoms): 359 to 813 s each on 16 vCPUs (AMD EPYC, Intel Xeon).", "melt and quench of the insulator on the channel with PET-MAD, 10 runs (302 atoms): 942 to 2,006 s each on 16 vCPUs (AMD EPYC, Intel Xeon).", "r²SCAN relaxation of the stack in the DFT code, 10 runs (392 atoms): 394 to 860 s each on 16 vCPUs (AMD EPYC, Intel Xeon)."]}